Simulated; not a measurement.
{"formula": "Ba4Th3PuN8", "space_group": "R-3m", "property": "Bader charges", "method": {"name": "r²SCAN, with Bader's analysis of the density", "program": "our DFT code", "known_error": "In our tests on over 100 crystals, our DFT code's and VASP's mean charges of an element differed by 0.01 e in the median, and by about 0.3 e at most, in perchlorates, where our DFT code's match a calculation with all the electrons."}, "notes": ["Sites are numbered by element in the order of the structure's list, and are given only where an element's atoms differ by 0.05 e or more.", "A Bader charge is not an oxidation state: in a salt it's usually smaller, and in an alloy it also counts how the atoms share the space.", "Our own script averages the atoms' charges, and gives any maximum of the density on a bond between two like atoms of a non-metal or metalloid to those atoms.", "Electrons between the atoms, as in an electride, count as an atom's unless the density has a maximum there.", "The values leave out spin–orbit coupling.", "The remaining notes are on the crystal's structure and ground state.", "A partly filled 5f shell has several states in r²SCAN, and a calculation can end in one that is up to 0.1 eV per atom above the lowest, with another gap and another ranking of the magnetic orders. In our tests, r²SCAN's volumes for metals with moments on plutonium ran from 6% too small to 10% too large.", "The ground state's moments on plutonium are the spins alone, without the orbital moments that spin–orbit coupling brings. The real moments on plutonium, and their order, may be quite different, and in many such metals they vanish.", "DFT can miss strong correlation in the 5f bands of plutonium, so the real states at the Fermi level may be quite different.", "r²SCAN can give a metal moments that are too large, or that the real one lacks, and can choose the wrong order."], "caution": "The crystal's structure or ground state is in some doubt; see the notes after the results.", "structure": {"cell": {"a": 7.488, "c": 19.243}, "sites": [["Ba", "3a", 0, 0, 0], ["Ba", "9e", 0.5, 0, 0], ["Th", "9d", 0.5, 0, 0.5], ["Pu", "3b", 0, 0, 0.5], ["N", "6c", 0, 0, 0.231], ["N", "18h", 0.1631, 0.8369, 0.5642]], "relaxed_in": "r²SCAN", "starting_structure": "a calculated one from the Alexandria database"}, "values": {"mean_charges_e": {"Ba": 1.33, "Th": 2.35, "Pu": 2.04, "N": -1.8}, "charges_of_unlike_sites_e": {"N1": -1.84, "N2": -1.78}, "mean_basin_volumes_Å3": {"Ba": 24.8, "Th": 19.5, "Pu": 18.1, "N": 16.9}}, "ground_state": {"method": "r²SCAN", "program": "our DFT code", "energy_above_hull_meV_per_atom": 47, "magnetic_order": "ferromagnetic", "kind_of_order_is_decided_in_this_method": false}, "notes_on_the_results": {"notes": ["The remaining notes are on the crystal's structure and ground state.", "The magnetic order is undecided, since the lowest states are too close to rank with confidence.", "The ground state's bands, in r²SCAN, touch or overlap only slightly, and that functional can close a real gap."]}, "run_times": {"this_property": ["Our DFT code, r²SCAN single point with Bader charges (16 atoms, 784 k-points, spin-polarised): 1.8 min on 16 vCPUs (Intel Xeon)."]}}